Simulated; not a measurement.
{"formula": "InTaS2", "space_group": "P6_3/mmc", "property": "band gap", "method": {"name": "HSE06, without phonons or spin–orbit coupling, but for the values that name the coupling", "program": "dft", "known_error": "In our tests HSE06 closed several narrow gaps, of up to 0.3 eV, and an optical one of 0.75 eV. A zero can also be false where the real crystal has a lower symmetry."}, "notes": ["The calculation keeps the crystal's symmetry, so it could miss a gap that needs orbitals or charges to order, or atoms to pair.", "The remaining notes are on the crystal's structure and ground state.", "A crystal with this formula and space group has been made, but this one began from another, predicted structure, and needn't have the same arrangement of atoms."], "values": {"band_gap_eV": 0.0, "band_gap_with_spin_orbit_eV": 0.0}, "structure": {"cell": {"a": 3.314, "c": 17.609}, "sites": [["In", "2a", 0, 0, 0], ["Ta", "2c", "1/3", "2/3", 0.25], ["S", "4e", 0, 0, 0.1618]], "relaxed_in": "r²SCAN", "starting_structure": "a calculated one from the Alexandria database"}, "ground_state": {"method": "r²SCAN", "program": "dft", "energy_above_hull_meV_per_atom": 0, "band_gap_eV": 0.0, "band_gap_with_spin_orbit_eV": 0.0, "magnetic_order": "none"}, "notes_on_the_results": {"notes": ["When HSE06 is made self-consistent with spin–orbit coupling, there is still no gap."]}, "run_times": {"this_property": ["HSE06 single point with band energies (8 atoms, 128 k-points, bands at 4 k-points): 22 s on 16 vCPUs (AMD EPYC).", "HSE06 single point (8 atoms, 128 k-points): 15 s on 16 vCPUs (AMD EPYC).", "r²SCAN+SOC single point with band energies (8 atoms, 200 k-points, with a search for the band edges over many further k-points): 7 s on 16 vCPUs (AMD EPYC).", "HSE06+SOC single point with band energies (8 atoms, 128 k-points, bands at 1 k-point): 98 s on 16 vCPUs (AMD EPYC).", "Together these used 38 vCPU-minutes."]}}